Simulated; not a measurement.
{"formula": "PdPt3In", "space_group": "Pnma", "property": "relaxed structure and formation energy", "method": {"name": "r²SCAN", "program": "our DFT code", "known_error": "On alloys and other crystals with few anions or none in our tests, it missed measured formation enthalpies by 0.05 eV per atom and volumes by 1.5% on average. Its competing phases and elements may have used any of our builds. Put on one zero, their energies agreed within 0.13 meV per atom in nine of ten, but about one magnetic run in fifty ended in another state."}, "notes": ["A learned potential took the relaxation's first steps, and DFT finished it. No distortion of lower symmetry was looked for, except any that an order of spins or orbitals brings, so the crystal may be unstable against one.", "The values with spin–orbit coupling rest on a further run, with no atom moved. All the others leave it out. In our tests on six compounds, our DFT code and VASP differed by 0.01 eV per atom on average in the coupling's effect on the formation energy.", "The hull is built from a list of measured and predicted phases of these elements, in the same method. Most of those were relaxed by a learned potential and then loosely by DFT, which in a few left the potential's cell as it was.", "In our tests the cohesive energies of 22 transition metals missed by 0.4 eV per atom on average, and a compound carries its elements' errors in proportion.", "The states at the Fermi level are averaged over about 0.1 eV.", "A label such as Pt1 counts that element's sites, in the structure's order.", "The formation energy is relative to fcc Pd (ferromagnetic in r²SCAN, unlike the real metal; the moments lower that metal by about 10 meV per Pd atom), fcc Pt and tetragonal In.", "Our list of phases has no other structure of this formula, so none was compared."], "values": {"formation_energy_eV_per_atom": -0.358, "energy_above_hull_meV_per_atom": 20, "cohesive_energy_eV_per_atom": 5.07, "band_gap_eV": 0.0, "states_at_fermi_level_per_eV_per_atom": 0.86, "unenhanced_sommerfeld_coefficient_mJ_per_K2_per_mol_of_atoms": 2.02, "density_g_per_cm3": 16.81, "volume_Å3_per_atom": 15.94, "magnetic_order": "none", "formation_energy_with_spin_orbit_eV_per_atom": -0.335, "band_gap_with_spin_orbit_eV": 0.0, "states_at_fermi_level_with_spin_orbit_per_eV_per_atom": 0.84, "dimensions_of_bonding": 3, "is_polar": false, "nearest_neighbours_Å": {"Pt–In": 2.79, "Pt–Pt": 2.79, "Pd–Pt": 2.8}, "neighbours": {"Pd": "8 Pt at 2.80 to 2.86 Å, 2 In at 2.80 Å and 2 Pd at 2.80 Å [cuboctahedron]", "Pt1": "7 Pt (1 at 2.80, 2 at 2.82 and 4 at 2.83 Å), 1 Pd at 2.82 Å and 4 In (2 at 2.84 and 2 at 2.86 Å) [cuboctahedron]", "Pt2": "6 Pt (2 at 2.79, 2 at 2.82 and 2 at 2.83 Å), 3 Pd (1 at 2.80 and 2 at 2.84 Å) and 3 In (1 at 2.81 and 2 at 2.85 Å) [cuboctahedron]", "Pt3": "3 In (1 at 2.79 and 2 at 2.83 Å), 5 Pt (2 at 2.79, 1 at 2.80 and 2 at 2.86 Å) and 4 Pd (1 at 2.80, 2 at 2.84 and 1 at 2.86 Å) [cuboctahedron]", "In": "10 Pt at 2.79 to 2.86 Å and 2 Pd at 2.80 Å [cuboctahedron]"}, "lowest_mixture_of_other_formulas": [{"formula": "Pd2Pt3In", "space_group": "Fddd", "share_of_atoms": 0.6, "formation_energy_eV_per_atom": -0.342, "structure_is_by_analogy": true}, {"formula": "Pt3In", "space_group": "Pm-3m", "share_of_atoms": 0.4, "formation_energy_eV_per_atom": -0.433, "structure_is_from": "the Materials Project"}], "energy_above_that_mixture_meV_per_atom": 20}, "structure": {"cell": {"a": 5.658, "b": 4.007, "c": 14.06}, "sites": [["Pd", "4c", 0.1215, 0.25, 0.0492], ["Pt", "4c", 0.1189, 0.25, 0.2496], ["Pt", "4c", 0.131, 0.25, 0.85], ["Pt", "4c", 0.1275, 0.25, 0.4484], ["In", "4c", 0.1338, 0.25, 0.6469]], "relaxed_in": "r²SCAN", "before_relaxation": {"source": "a calculated one from the Alexandria database", "space_group": "Pnma", "cell": {"a": 5.714, "b": 4.028, "c": 14.192}, "sites": [["Pd", "4c", 0.1227, 0.25, 0.0495], ["Pt", "4c", 0.1229, 0.25, 0.2496], ["Pt", "4c", 0.1282, 0.25, 0.8501], ["Pt", "4c", 0.1291, 0.25, 0.4484], ["In", "4c", 0.1306, 0.25, 0.6469]]}}, "notes_on_the_results": {"notes": ["The relaxed crystal is itself among the listed phases, one from Alexandria.", "No lower state came from starting with parallel or opposed spins."]}, "run_times": {"relaxation_and_ground_state": ["The learned potential PET-MAD, first guess at the structure, which DFT may not use (20 atoms): 13 s on 4 vCPUs (Intel Xeon).", "Our DFT code, r²SCAN single point, 2 runs (20 atoms): 32 s (30 k-points, spin-polarised) and 33 s (100 k-points, light settings) on 4 vCPUs (Intel Xeon).", "Our DFT code, r²SCAN single point, 12 runs (20 atoms): from 15 s to 49 s (both of those: 100 k-points, spin-polarised, light settings) on 16 vCPUs (Intel Xeon), summing to 4.7 min.", "Our DFT code, r²SCAN relaxation (20 atoms, 112 k-points, 4 steps): 28 s on 16 vCPUs (Intel Xeon).", "Our DFT code, r²SCAN single point with band energies (20 atoms, 140 k-points, bands at 130 k-points): 39 s on 16 vCPUs (Intel Xeon).", "Our DFT code, r²SCAN single point with density of states (20 atoms, 72 k-points, 576-point k-mesh for the density of states): 33 s on 16 vCPUs (Intel Xeon).", "Our DFT code, r²SCAN+SOC single point with density of states (20 atoms, 72 k-points, 576-point k-mesh for the density of states): 83 s on 16 vCPUs (Intel Xeon).", "Together these used 2.2 vCPU-hours."]}}